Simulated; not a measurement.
{"formula": "FeNi3Ga2", "space_group": "P-3m1", "property": "electric field gradients and quadrupole couplings", "method": {"name": "r²SCAN", "program": "our DFT code", "known_error": "In our tests on 74 crystals, none a known magnet or with a U, 83 quadrupole couplings lay typically 10% from the measured ones, but small ones can be far off, and in four salts with nearly degenerate d orbitals Fe's Mössbauer splittings were mostly 1.6 to 3 times too large."}, "notes": ["The gradients are for atoms at rest. Vzz is the tensor's principal value of largest size. A coupling is the size of eQVzz/h, for the isotope's tabulated quadrupole moment Q (Stone, IAEA, INDC(NDS)-0833, 2021). A site's number counts its element's sites in the structure's order.", "The gradients are those of the magnetic state, whose order, uneven filling of the orbitals or slight distortion can give a site a gradient or an asymmetry that the structure's symmetry forbids. Where it makes a site's atoms differ, the largest is given. An NQR line leaves out the hyperfine field of that order, which would split it.", "The remaining notes are on the crystal's structure and ground state.", "r²SCAN puts the magnetic metals Cr, Fe and Co too low in energy beside many of their compounds, so one that has been made can seem unstable, most of all where that element is among its competing phases.", "r²SCAN can give a metal moments that are too large, or that the real one lacks, and can choose the wrong order."], "caution": "Some of these results are doubtful; see the notes after them.", "structure": {"cell": {"a": 4.036, "c": 4.986}, "sites": [["Fe", "1a", 0, 0, 0], ["Ni", "1b", 0, 0, 0.5], ["Ni", "2d", "1/3", "2/3", 0.1707], ["Ga", "2d", "1/3", "2/3", 0.6784]], "relaxed_in": "r²SCAN", "starting_structure": "a calculated one from the Alexandria database"}, "values": {"sites": {"Fe": {"Vzz_1e21_V_per_m2": -0.43, "asymmetry": 0.0}, "Ni1": {"Vzz_1e21_V_per_m2": null}, "Ni2": {"Vzz_1e21_V_per_m2": 0.06, "asymmetry": 0.0, "isotope": "61Ni", "quadrupole_coupling_size_MHz": 0.239, "highest_NQR_line_MHz": 0.119}, "Ga": {"Vzz_1e21_V_per_m2": 1.33, "asymmetry": 0.0, "Vzz_axis": "along c (towards a neighbouring Ni)", "isotope": "69Ga", "quadrupole_coupling_size_MHz": 5.51, "highest_NQR_line_MHz": 2.76}}}, "ground_state": {"method": "r²SCAN", "program": "our DFT code", "energy_above_hull_meV_per_atom": 25, "magnetic_order": "antiferromagnetic"}, "notes_on_the_results": {"notes": ["In 10²¹ V/m², Vzz comes out as −0.12 (asymmetry 0.00) at Ni1. That isn't given as a value, since it changes much with the k-points.", "By Löwdin's projections, Ga's p orbital along the axis of Vzz holds 0.89 electrons, and the two across it 0.92 each on average. These counts move charge from anions to cations, so they compare only between sites with like neighbours, and to about 0.03 electron. In our tests an imbalance of under 0.2 electron followed the gradient poorly.", "The gradient at Ni2 is less sure than the known error says. In our repeats of gradients over 0.3 × 10²¹ V/m² that passed our other checks, our DFT code's and VASP's sizes differed by over a quarter at 17 of 48 sites of Ni and 12 of 44 of Ir, against 4% of all others.", "At Fe and Ni2, a coarser mesh of k-points may change the gradient by up to a quarter, or by 0.04 × 10²¹ V/m² where it is small."]}, "run_times": {"this_property": ["Our DFT code, r²SCAN single point with electric field gradients, 2 runs (12 atoms, spin-polarised): 30 s (576 k-points) and 67 s (1,701 k-points) on 16 vCPUs (AMD EPYC).", "Our DFT code, r²SCAN single point (12 atoms, 576 k-points, spin-polarised): 35 s on 16 vCPUs (AMD EPYC).", "Together these used 35 vCPU-minutes."]}}